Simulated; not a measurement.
{"formula": "EuRuCdH6", "space_group": "F-43m", "property": "magnetocrystalline anisotropy and orbital moments", "method": {"name": "r²SCAN with spin–orbit coupling, by second variation with a local stand-in for r²SCAN's exchange–correlation kernel in the spins' response", "program": "dft", "known_error": "On insulators of Gd and Eu in our tests, the results that passed our checks missed the measured anisotropy by up to 0.4 meV for each such atom."}, "notes": ["These values belong to the calculated collinear order, which may well not be the real one, and another order would have others.", "The finest k-mesh has 216 points, with 61 empty bands and a smearing of 0.05 eV.", "No self-consistent runs were made, and second variation alone can be far off for an f shell.", "By its cubic symmetry the crystal has no anisotropy of second order.", "The remaining notes are on the crystal's structure and ground state.", "r²SCAN can make the volume of a compound of divalent Eu 5% too small.", "r²SCAN puts europium's filled 4f states too high, so the real gap may be much wider than r²SCAN's.", "r²SCAN can choose the wrong magnetic order, or give one to a crystal that really has none."], "caution": "The crystal's structure or ground state is in some doubt; see the notes after the results.", "structure": {"cell": {"a": 7.126}, "sites": [["Eu", "4a", 0, 0, 0], ["Ru", "4c", 0.25, 0.25, 0.25], ["Cd", "4b", 0.5, 0.5, 0.5], ["H", "24g", 0.0114, 0.25, 0.25]], "relaxed_in": "r²SCAN", "starting_structure": "a calculated one, made by putting other elements into a structure from the Materials Project or the Crystallography Open Database and relaxing it with the learned potential PET-OMat"}, "values": {"anisotropy_constant_MJ_per_m3": null}, "ground_state": {"method": "r²SCAN", "program": "dft", "energy_above_hull_meV_per_atom": 0, "magnetic_order": "ferromagnetic", "kind_of_order_is_decided_in_this_method": false}, "notes_on_the_results": {"notes": ["None of the figures below is given as a value, since in r²SCAN Eu's f shell has an orbital moment of 0.15 μB against its spin, so it isn't just half filled, and semilocal functionals misjudge f levels that lie so near the Fermi level.", "Spin–orbit coupling is added to the collinear state by second variation. In r²SCAN the spin moments within atomic spheres are Eu 6.64 μB. The net spin moment gives μ₀M = 0.90 T. Without spin–orbit coupling, and on a rough k-mesh, the gap is about 0.3 eV.", "Orbital moments within atomic spheres, in second variation, with the spins along a, and positive where parallel to the atom's spin: Eu −0.153; Ru 0.003 μB.", "The remaining notes are on the crystal's structure and ground state.", "The magnetic order is undecided, since the lowest states are too close to rank with confidence.", "The gap depends on the order: in r²SCAN and on the same k-points, another state, with opposed spins and no net moment, has a gap that is 0.09 eV wider."]}, "run_times": {"this_property": ["r²SCAN single point with force-theorem magnetic anisotropy (9 atoms, 6×6×6 k-mesh, spin-polarised): 29 s on 4 vCPUs (Intel Xeon)."]}}